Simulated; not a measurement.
{"material": "amorphous Si₇₆Al₁₈La₆ oxynitride with 38% N", "family": "silicate glasses and oxynitrides", "design": {"base": "Si", "second": "La", "second_percent": 6, "third": "Al", "third_percent": 18, "fourth": null, "fourth_percent": 0, "nitrogen": 38}, "nominal_atomic_percent": {"Al": 6.98, "La": 2.33, "N": 23.27, "O": 37.97, "Si": 29.46}, "method": "One cell of this glass, which learned potentials quenched from the melt and DFT then relaxed. One cell's values scatter about the glass's. Springs kept the hot anions from pairing. So fast a quench leaves more disorder than a real glass has, and the composition may really crystallise or unmix. VASP then calculated the cells in r²SCAN+rVV10 at one k-point, without spin. A cell counts as relaxed if no force is over 0.15 eV/Å. A learned potential proposes how the ions follow a strain or a field, and directions in which it slides are pinned. That can leave one cell's modulus a fifth too high. The moduli are Voigt's averages, an upper bound. Neighbours are counted within 1.32 times the cation's usual distance to its three nearest anions, and their means are over the cations. The mean bond length averages each kind of bond's median. The formation energy is from the elements' crystals and molecules, whose runs had their own cutoff and k-meshes, with no correction. The electrons' responses are plain r²SCAN's. The spectrum is of independent electrons on a finer mesh, with the empty bands raised by HSE06's shift. Tauc's line is fitted where α is 30,000 to 200,000 per cm, and no gap is given where it ends well below the cells' lowest transitions. The index is at 633 nm, from ε∞ in a finite field, with that spectrum's dispersion.", "check_against_measurements": {"summary": "Against measurements on dense films and bulk glasses of oxides and oxynitrides, this method's mean error, and its root-mean-square error in a change, were: density 1% low and 5% (45 cases); Young's modulus 18% low and 21% (29 cases); index 1% high and 3% (34 cases); dielectric constant κ 3% low and 37% (76 cases); Tauc gap 13% low and 23% (31 cases, and 1 with no value). Over amorphous materials of all sorts, they were 1% high and 2% for 50 bond lengths, and 1% high and 13% for 53 coordination numbers. No formation energy or thermal conductivity was compared.", "properties": {"density": {"bar": "met", "least_change_taken_as_resolved": "12%"}, "Young's modulus": {"bar": "missed, with an error in a change of 21% (23% among films), against a bar of 11% and 64% for predicting no change", "least_change_taken_as_resolved": "26%"}, "refractive index": {"bar": "missed, with an error in a change of 4.1% among films, against a bar of 3.5% and 19% for predicting no change", "least_change_taken_as_resolved": "7%"}, "dielectric constant κ": {"bar": "missed, with an error in a change of 37% (45% among films), against a bar of 15% and 90% for predicting no change", "least_change_taken_as_resolved": "57%"}, "Tauc gap": {"bar": "missed, with an error in a change of 23%, against a bar of 9% and 39% for predicting no change", "least_change_taken_as_resolved": "26%"}, "mean bond length": {"bar": "missed, with an error in a change of 2.7% among films, against a bar of 2% and 22% for predicting no change", "least_change_taken_as_resolved": "4%"}, "mean coordination number": {"bar": "missed, with an error in a change of 13% (15% among films), against a bar of 10% and 69% for predicting no change", "least_change_taken_as_resolved": "17%"}}}, "atoms_in_the_cell": {"Al": 7, "La": 2, "N": 23, "O": 37, "Si": 29}, "density_g_per_cm3": 3.164, "youngs_modulus_gpa": 153.369, "mean_coordination": 4.105, "mean_bond_length_angstrom": 1.764, "formation_energy_ev_per_atom": -2.218, "static_dielectric_constant": 7.772, "refractive_index": 1.792, "tauc_gap_ev": 5.688, "bulk_modulus_gpa": 110.165, "shear_modulus_gpa": 60.478, "electronic_dielectric_constant": 3.158, "hse06_gap_between_levels_at_gamma_ev": 4.901, "failures": [], "structure_from_the_learned_potential": {"cubic_cell_side_angstrom": 10.508, "positions_angstrom": {"Al": [[5.554, 1.92, 8.736], [6.264, 3.795, 6.623], [0.868, 0.615, 2.633], [8.889, 9.033, 2.292], [2.47, 2.769, 9.595], [4.338, 8.854, 1.962], [6.092, 7.533, 8.859]], "La": [[9.465, 4.868, 7.309], [9.089, 1.435, 5.629]], "N": [[7.333, 1.463, 9.211], [8.994, 5.5, 4.44], [6.141, 4.676, 4.965], [6.241, 7.603, 7.079], [0.041, 7.096, 3.33], [2.959, 3.741, 8.047], [6.71, 9.159, 9.739], [4.734, 0.233, 8.493], [4.288, 5.66, 2.969], [10.09, 4.348, 1.942], [3.982, 5.934, 6.262], [2.353, 6.713, 8.401], [7.458, 9.975, 1.658], [2.703, 8.036, 2.52], [3.609, 8.791, 6.597], [9.556, 10.211, 9.801], [5.341, 4.573, 0.742], [5.736, 7.594, 1.448], [8.856, 7.946, 6.007], [8.719, 7.946, 0.738], [4.98, 10.369, 2.977], [0.886, 7.984, 0.386], [9.438, 2.064, 0.621]], "O": [[2.818, 1.126, 6.937], [2.299, 0.73, 3.563], [10.118, 1.713, 3.19], [8.122, 3.25, 3.236], [0.79, 5.442, 10.09], [7.029, 0.996, 3.812], [7.036, 5.547, 2.624], [4.576, 1.266, 4.861], [1.178, 0.542, 0.973], [6.183, 1.945, 1.38], [10.226, 10.257, 6.62], [7.91, 3.311, 6.405], [9.883, 7.979, 8.516], [1.045, 4.462, 4.08], [6.861, 6.178, 9.551], [5.182, 7.378, 4.683], [7.873, 9.848, 7.565], [2.855, 3.237, 5.423], [7.727, 3.915, 0.018], [1.609, 5.589, 2.091], [0.967, 7.964, 6.486], [1.349, 5.155, 6.531], [6.096, 3.928, 8.51], [9.393, 3.244, 8.682], [3.173, 6.406, 0.452], [4.315, 9.953, 0.594], [5.079, 2.479, 6.96], [8.111, 8.216, 3.598], [6.456, 9.717, 5.532], [3.974, 2.485, 2.406], [2.137, 9.516, 8.376], [0.152, 2.992, 6.067], [0.103, 9.483, 2.66], [4.493, 8.089, 9.234], [2.008, 3.432, 0.631], [1.124, 1.698, 9.264], [4.295, 2.398, 10.127]], "Si": [[6.452, 4.686, 9.924], [5.772, 0.205, 4.524], [1.353, 3.866, 5.495], [7.549, 4.673, 3.892], [9.89, 8.496, 10.117], [1.843, 6.746, 10.054], [2.245, 8.151, 7.463], [9.112, 7.259, 4.397], [3.434, 2.612, 6.818], [0.948, 4.56, 0.953], [10.1, 8.701, 6.97], [4.939, 9.574, 9.691], [2.765, 5.348, 7.41], [1.005, 8.107, 2.205], [6.479, 0.623, 2.252], [4.739, 7.572, 6.256], [9.369, 2.825, 2.188], [0.143, 0.996, 10.349], [4.823, 5.75, 4.644], [10.448, 5.371, 3.312], [3.794, 1.189, 3.388], [3.401, 10.263, 7.578], [5.654, 5.909, 1.882], [8.454, 2.642, 9.845], [7.088, 8.502, 0.81], [7.918, 10.369, 9.148], [3.021, 6.404, 2.106], [7.355, 8.707, 6.495], [4.876, 2.92, 1.097]]}}, "structure_relaxed_by_dft": {"cubic_cell_side_angstrom": 10.484, "positions_angstrom": {"Al": [[5.537, 1.922, 8.724], [6.262, 3.777, 6.614], [0.869, 0.614, 2.628], [8.872, 8.99, 2.288], [2.467, 2.75, 9.576], [4.326, 8.837, 1.983], [6.058, 7.525, 8.848]], "La": [[9.471, 4.866, 7.293], [9.083, 1.422, 5.624]], "N": [[7.314, 1.466, 9.186], [8.979, 5.481, 4.425], [6.129, 4.66, 4.965], [6.218, 7.573, 7.069], [0.044, 7.089, 3.331], [2.942, 3.726, 8.022], [6.678, 9.144, 9.717], [4.694, 0.246, 8.483], [4.268, 5.632, 2.966], [10.042, 4.343, 1.921], [3.955, 5.937, 6.229], [2.345, 6.697, 8.37], [7.456, 9.951, 1.65], [2.704, 8.011, 2.523], [3.596, 8.788, 6.561], [9.533, 10.177, 9.773], [5.334, 4.571, 0.745], [5.717, 7.587, 1.466], [8.825, 7.9, 6.008], [8.699, 7.92, 0.735], [4.981, 10.355, 2.989], [0.892, 7.967, 0.38], [9.419, 2.049, 0.616]], "O": [[2.789, 1.124, 6.889], [2.3, 0.721, 3.563], [10.102, 1.715, 3.185], [8.095, 3.235, 3.229], [0.781, 5.431, 10.038], [7.043, 0.977, 3.829], [7.017, 5.543, 2.637], [4.578, 1.296, 4.861], [1.195, 0.538, 0.968], [6.175, 1.948, 1.4], [10.204, 10.208, 6.577], [7.908, 3.297, 6.393], [9.868, 7.939, 8.492], [1.05, 4.44, 4.041], [6.843, 6.193, 9.561], [5.184, 7.365, 4.66], [7.869, 9.81, 7.553], [2.873, 3.243, 5.392], [7.719, 3.915, 0.015], [1.568, 5.601, 2.069], [0.961, 7.919, 6.443], [1.352, 5.147, 6.486], [6.087, 3.942, 8.487], [9.397, 3.244, 8.668], [3.162, 6.363, 0.45], [4.3, 9.939, 0.618], [5.07, 2.472, 6.959], [8.092, 8.213, 3.615], [6.41, 9.701, 5.56], [3.962, 2.499, 2.411], [2.105, 9.487, 8.342], [0.169, 2.979, 6.045], [0.098, 9.465, 2.648], [4.46, 8.076, 9.222], [1.995, 3.422, 0.628], [1.128, 1.679, 9.221], [4.291, 2.401, 10.109]], "Si": [[6.445, 4.69, 9.907], [5.761, 0.215, 4.53], [1.36, 3.853, 5.457], [7.53, 4.651, 3.896], [9.871, 8.467, 10.093], [1.842, 6.736, 10.021], [2.238, 8.126, 7.42], [9.093, 7.236, 4.396], [3.425, 2.602, 6.794], [0.922, 4.548, 0.928], [10.075, 8.655, 6.95], [4.902, 9.565, 9.679], [2.758, 5.331, 7.383], [1.011, 8.087, 2.199], [6.487, 0.619, 2.258], [4.726, 7.567, 6.23], [9.339, 2.814, 2.179], [0.15, 0.98, 10.317], [4.812, 5.732, 4.635], [10.429, 5.363, 3.286], [3.789, 1.201, 3.388], [3.37, 10.249, 7.555], [5.642, 5.902, 1.885], [8.441, 2.639, 9.815], [7.068, 8.479, 0.807], [7.894, 10.346, 9.133], [3.007, 6.377, 2.103], [7.333, 8.677, 6.487], [4.871, 2.928, 1.104]]}}, "run_times": ["melt and quench on the learned potential PET-MAD-S 1.6 (with VASP's single points, to correct its pressure), 6 runs (98 to 103 atoms): 5,660 to 6,297 s each on 4 vCPUs (AMD EPYC).", "r²SCAN+rVV10 relaxation in VASP, 6 runs (98 to 103 atoms): 195 to 604 s each on 16 vCPUs (AMD EPYC, Intel Xeon).", "r²SCAN response to a field in VASP, 4 runs (98 to 103 atoms): 730 to 8,375 s each on 16 vCPUs (AMD EPYC, Intel Xeon).", "r²SCAN+rVV10 force constants in VASP, 4 runs (98 to 103 atoms): 400 to 810 s each on 16 vCPUs (AMD EPYC, Intel Xeon).", "r²SCAN+rVV10 elastic constants in VASP, 6 runs (98 to 103 atoms): 556 to 825 s each on 16 vCPUs (AMD EPYC, Intel Xeon).", "HSE06 levels in VASP, 4 runs (98 to 103 atoms): 77 to 194 s each on 16 vCPUs (AMD EPYC, Intel Xeon).", "r²SCAN optical spectrum in VASP, 4 runs (98 to 103 atoms): 405 to 598 s each on 16 vCPUs (AMD EPYC, Intel Xeon)."]}